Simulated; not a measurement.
{"formula": "La3InGe2", "space_group": "Immm", "property": "orbital make-up of the electronic states", "method": {"name": "r²SCAN, with Löwdin's projections of the states", "program": "our DFT code", "known_error": "In our tests on 61 crystals, our DFT code and VASP agreed within 0.05 eV on a centre and 1 point on a share nine times in ten, but another choice of orbitals often changes a share by 10 to 60% of itself, and typically moves a centre by 0.1 eV, or by 0.3 for an early metal's d and 0.7 for a metal's p."}, "notes": ["Our DFT code projects the states on free atoms' orbitals, made orthogonal by Löwdin's method, and our own script averages over energy, so counts and shares are approximate.", "A shell's centre is the mean energy of the middle 80% of its filled states, over all its element's atoms, and its marks are the means around their 10% and 90% points. Its count includes its share of the bonds, so a formally empty shell has one too.", "Energies are from the Fermi level, and states are counted down to −12 eV, or −17 for La 5d, In 5s, In 5p, Ge 4s and Ge 4p. A shell may have gaps between its marks, so its centre is a mean and needn't be a level. Weight in a distant band can pull a mark far out, and the centre too.", "Densities of states are of both spins, and are converged to about 5%, except beside narrow peaks and in dips. Those at the Fermi level are averaged over about 0.1 eV, so beside a steep edge they take in its tail.", "The rest of the states lies in shells that aren't named, such as most elements' outer s, or in no orbital, as between the atoms. Most metals' empty p shells aren't projected on, so their neighbours' counts and shares take in part of that weight.", "The d shell of La is wide enough to take in part of the neighbours' states, so its weight in the filled states and at the Fermi level can be too high.", "The f shell of La is empty in the free atom, so its count is mixed in from other states, and its weight in the filled states and at the Fermi level depends much on the projection.", "These states are calculated without spin–orbit coupling, which would split In 5p."], "caution": "The crystal's structure or ground state is in some doubt; see the notes after the results.", "structure": {"cell": {"a": 4.549, "b": 4.674, "c": 16.357}, "sites": [["La", "2a", 0, 0, 0], ["La", "4j", 0.5, 0, 0.3266], ["In", "2c", 0.5, 0.5, 0], ["Ge", "4j", 0.5, 0, 0.1393]], "relaxed_in": "r²SCAN", "starting_structure": "a calculated one from the Alexandria database"}, "values": {"filled_shells": {"La 5d": {"electrons_per_atom": 2.1, "centre_eV": -1.84, "lower_mark_eV": -6.5, "upper_mark_eV": -0.3}, "La 4f": {"electrons_per_atom": 0.1, "centre_eV": -1.19, "lower_mark_eV": -3.8, "upper_mark_eV": -0.2}, "In 5s": {"electrons_per_atom": 1.2, "centre_eV": -5.2, "lower_mark_eV": -6.9, "upper_mark_eV": -2.5}, "In 5p": {"electrons_per_atom": 1.8, "centre_eV": -1.86, "lower_mark_eV": -6.0, "upper_mark_eV": -0.5}, "Ge 4s": {"electrons_per_atom": 1.4, "centre_eV": -7.88, "lower_mark_eV": -8.3, "upper_mark_eV": -6.1}, "Ge 4p": {"electrons_per_atom": 2.9, "centre_eV": -1.59, "lower_mark_eV": -3.1, "upper_mark_eV": -0.6}}, "states_at_the_fermi_level_per_eV_per_atom": 0.71, "mean_states_per_eV_per_atom_in_ranges_from_the_fermi_level": {"−1.5 to 0 eV": 0.79, "−0.3 to 0 eV": 0.57, "0 to 0.3 eV": 0.64, "0 to 1.5 eV": 0.77}, "shares_at_the_fermi_level_percent": {"La 5d": 65, "Ge 4p": 14, "In 5p": 7, "La 4f": 6, "In 5s": 3, "Ge 4s": 1, "the rest": 4}, "states_at_the_fermi_level_per_eV_per_atom_of_its_element": {"La 5d": 0.92, "La 4f": 0.08, "In 5s": 0.14, "In 5p": 0.32, "Ge 4s": 0.019, "Ge 4p": 0.29}}, "ground_state": {"method": "r²SCAN", "program": "our DFT code", "energy_above_hull_meV_per_atom": 108, "magnetic_order": "ferromagnetic", "kind_of_order_is_decided_in_this_method": false}, "notes_on_the_results": {"notes": ["Within 1.5 eV of the Fermi level the density of states, per eV and atom and averaged over about 0.1 eV, is highest (1.21) at the upper end of that range. Within 1.5 eV of the Fermi level it is lowest (0.52) at −0.20 eV.", "The remaining notes are on the crystal's structure and ground state.", "The magnetic order is undecided, since the lowest states are too close to rank with confidence. DFT often gives a metal weak moments that the real one lacks, so this one's may not be real."]}, "run_times": {"this_property": ["Our DFT code, r²SCAN single point with density of states (6 atoms, 8×8×8 k-mesh, 15×15×15 k-mesh for the density of states, spin-polarised): 84 s on 16 vCPUs (Intel Xeon)."]}}